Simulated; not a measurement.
{"property": "adsorption energy", "adsorbate": "SiH2Cl2", "adsorbate_name": "dichlorosilane", "adsorbate_formula": "H2Cl2Si", "surface": "bare Ta(110)", "series": ["Adsorption of the chlorosilanes on bare Ta(110), changing the number of Cl", "Adsorption of the disubstituted silanes, SiH2X2, on bare Ta(110), changing the group X", "Adsorption of SiH2Cl2 on the close-packed faces of bare metals, changing the metal"], "definition": "The energy of the slab with one adsorbate, less those of the relaxed clean slab and the free adsorbate, so that a negative one means binding. It has no zero-point, thermal or spin–orbit term.", "method": "Plane-wave PAW DFT, with a dipole correction and Gaussian smearing of 0.2 eV, extrapolated to none. r²SCAN+rVV10 relaxed the slabs at a cutoff of 570 eV with a shifted 3×3 mesh. rev-vdW-DF2 and vdW-DF2 each relaxed the lowest structure and its references again, with no search of its own (so a looser form may be lower in it) and with the slab scaled to its own lattice, at 510 eV (570 for vdW-DF2). The free adsorbate is in a box, at Γ with 0.01 eV of smearing. The DFT code's cutoffs are the middle of a smooth edge, and its single points have its search for lower electronic states. The slab's runs have no spin.", "slab": "The slab was cut from the bulk crystal, with 4 atomic layers. The lowest 2 are held at the bulk's places. Its cell has 64 Ta, and one adsorbate on one side, which is 0.81 per nm².", "search": "The learned potential PET-MAD with D3 and another learned potential proposed poses from 208 starts and 48 further moves. DFT took a few steps in 15 trials, and went on to relax 7. The search was for the whole molecule, and didn't look for its reactions, whose products may lie much lower. Starts were put in contact, so a barrier may lie between the gas and a structure here.", "known_errors": "Against 21 measured energies of atoms, CH₃, CO and NO on late transition metals, most at a higher coverage than ours, r²SCAN+rVV10 failed our check. It missed them by 0.55 eV on average (23% of their mean), always binding too strongly, and changes between like cases by 0.14 eV (38%). The other methods' errors in the energies were 20% in rev-vdW-DF2, 8% in vdW-DF2 and 8% in RPBE. For CO and NO alone r²SCAN+rVV10's error was 51%, and it put CO on another site on 4 of 5 metals where it is measured on top. None of those adsorbates had Cl or Si. Against the RPA on its own structures, on Cu, Ru, Mo and TiN, r²SCAN+rVV10 bound molecules more strongly by 0.42 eV on average (44%, in 38 cases), and atoms and radicals by 0.45 eV (12%, in 17). rev-vdW-DF2 did so by 21% and 13%. In 70 random cases, two searches that were at least as thorough as this one differed by over 0.05 eV in five (by up to 1.2 eV, or about 50%), and in a sixth only one of them found a minimum with the molecule whole. So a lower structure is missed in a few per cent or more. In 25 cases, 1.3 to 2 times the area moved the energy by 0.02 eV on average (1%), and 0.19 at most. On ten metallic faces two more held layers moved CO's and O's energies by 0.06 eV on average (2%), and by 0.13 at most.", "outcome": "No start stayed whole when DFT relaxed it, even one that began with no bond to the surface, so there is no value for the whole adsorbate. The rest is for the lowest product of those starts or of the same at other sites, which needn't be the lowest that there is.", "energy_of_that_product_eV": {"r²SCAN+rVV10": -6.51, "rev-vdW-DF2": -5.66, "vdW-DF2": -4.47}, "agreement": "The 3 functionals agree on the sign. They span 2.04 eV, or 31% of r²SCAN+rVV10's value.", "in_r²SCAN+rVV10": {"geometry": {"about": "A bond here is a distance within 0.4 Å of the sum of two covalent radii, or 0.3 Å with H.", "binding": "It is split into SiH (bonded to the surface's Ta), H (bonded to the surface's Ta) and 2 × Cl (bonded to the surface's Ta). Within the adsorbate 1 Si–H and 2 Si–Cl bonds opened.", "bonds_to_the_surface": {"adsorbate Si (which had bonds to 2 Cl and 2 H) to surface Ta": {"ang": [2.51, 2.53, 2.75, 2.85], "bond_index_ICOBI": [0.69, 0.66, 0.48, 0.41]}, "adsorbate Cl (which had bonds to 1 Si) to surface Ta": {"ang": [2.52, 2.54, 2.55, 2.55, 2.6, 2.63], "bond_index_ICOBI": [0.37, 0.36, 0.37, 0.35, 0.31, 0.3]}, "adsorbate H (which had bonds to 1 Si) to surface Ta": {"ang": [2.02, 2.02, 2.03], "bond_index_ICOBI": [0.25, 0.25, 0.23]}}, "height_of_its_lowest_Si_over_the_outermost_Ta_ang": 1.77, "its_most_changed_bonds_free_and_adsorbed_ang": {"Si–H": [[1.473, 1.496]]}, "largest_move_in_the_slab_but_for_H_ang": {"Ta": 0.16}, "shortest_distance_to_its_periodic_images_ang": 5.29}, "rVV10's_term_within_the_whole_eV": -0.53, "bader_charges_e": {"net_on_the_adsorbate's_atoms": -2.78, "at_its_closest_bonds_before_and_after": {"adsorbate Cl (which had bonds to 1 Si)": [-0.78, -0.72], "adsorbate H (which had bonds to 1 Si)": [-0.68, -0.61], "adsorbate Si (which had bonds to 2 Cl and 2 H)": [2.91, -0.06], "surface Ta": [-0.13, 0.27]}}, "dipole_of_the_free_adsorbate_debye": 1.12, "work_function_clean_and_covered_eV": [4.98, 4.75], "d_band_centre_of_the_clean_site_from_the_fermi_level_eV": {"Ta": 1.24}, "other_relaxed_structures": [{"binding": "It is split into SiH (bonded to the surface's Ta), H (bonded to the surface's Ta) and 2 × Cl (bonded to the surface's Ta). Within the adsorbate 1 Si–H and 2 Si–Cl bonds opened.", "energy_from_the_same_zero_eV": -6.45}], "structure": {"about": "In Å, from the slab's nearest atom, with z along the outward normal.", "cell_ang": [[11.41, 0.0, 0.0], [-3.803, 10.757, 0.0], [0.0, 0.0, 28.0]], "adsorbate": ["Si 1.10 1.43 1.74", "H 1.13 1.52 3.24", "H -0.37 -1.68 1.05", "Cl 4.44 -0.94 1.82", "Cl -0.45 4.64 1.87"], "nearest_atoms_of_the_slab": ["Ta 0.00 0.00 0.00", "Ta -1.84 -2.57 -0.02", "Ta 1.04 -2.61 -0.07", "Ta -1.89 5.52 -0.02", "Ta 2.09 2.90 -0.06", "Ta 3.87 -2.62 -0.01", "Ta 1.06 5.54 0.03", "Ta 5.85 0.17 0.00", "Ta 2.87 0.17 0.07", "Ta -0.82 2.73 0.09", "Ta -2.81 0.18 -0.06", "Ta -0.87 -1.24 -2.30", "Ta 6.77 -2.62 -0.06", "Ta -0.88 -5.25 -0.07"]}}, "as_the_other_functionals_relaxed_it": {"rev-vdW-DF2": {"lattice_longer_by_percent": 0.2, "bond_from_its_Si_to_Ta_ang": 2.52}, "vdW-DF2": {"lattice_longer_by_percent": 2.7, "bond_from_its_Si_to_Ta_ang": 2.56}}, "orbital_levels_from_the_vacuum_eV": {"about": "An empty level within 1.2 eV of the vacuum is left out.", "r²SCAN+rVV10": {"free_adsorbate": {"highest_filled": -8.08}}}, "runs_below": "They are those on the slab with its adsorbate, and any that ran out of memory. The references' had like inputs, and are left out with their warnings. The first steps were stopped after six on purpose, which the DFT code can call a failure.", "run_times": ["relaxations with a learned potential, and not DFT (69 atoms): 30 s on one shared H100.", "search for poses with the learned potential PET-MAD-S 1.6.0 and D3 (69 atoms): 674 s on 16 vCPUs (AMD EPYC).", "run in the DFT code that needed more memory, 16 runs: 179 to 841 s each on 8 vCPUs (AMD EPYC, Intel Xeon).", "r²SCAN+rVV10 first steps from several poses in the DFT code, 4 runs (69 atoms): 1,218 to 2,308 s each on 16 vCPUs (AMD EPYC).", "r²SCAN+rVV10 relaxation, 7 runs (69 atoms): 619 to 3,029 s each on 16 vCPUs (AMD EPYC).", "r²SCAN+rVV10 single point, 2 runs (69 atoms): 444 to 862 s each on 16 vCPUs (AMD EPYC).", "rev-vdW-DF2 relaxation (69 atoms): 235 s on 16 vCPUs (AMD EPYC).", "rev-vdW-DF2 single point (69 atoms): 205 s on 16 vCPUs (AMD EPYC).", "vdW-DF2 relaxation (69 atoms): 355 s on 16 vCPUs (AMD EPYC).", "vdW-DF2 single point (69 atoms): 157 s on 16 vCPUs (AMD EPYC)."]}